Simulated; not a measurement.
{"formula": "BaTe2", "space_group": "Pnma", "property": "Seebeck coefficient against doping and temperature", "of": {"carriers": "electrons"}, "method": {"name": "Boltzmann equation at a constant relaxation time, on HSE06's bands with spin–orbit coupling, as our own script fitted them to its levels and r²SCAN's", "program": "The DFT code and BoltzTraP2 26.3.1", "known_error": "In our tests on 16 doped crystals with gaps under 1 eV in r²SCAN, it missed 66 measured coefficients by 20 μV/K in the median, and nine in ten by under 70. Our checks add no k-points between the lines that a note describes, so a value can occasionally be off by several times what they show, above all where many bands cross near an edge, as in a supercell."}, "notes": ["Each mass is that of one parabolic band with as many electrons and the same conductivity or Seebeck coefficient. Those are of the electrons alone, and count the undoped crystal's own among them.", "While one sign of carrier conducts, the coefficient depends on how the relaxation time changes with energy, and not on its length. The second set of values has scattering in proportion to the density of states, which in doped crystals missed measurements by more, nearly always falling short, and sometimes had the wrong sign.", "The highest power factor is sought among the dopings of 10¹⁷ to 10²¹ per cm³ that give the coefficient the carriers' own sign, and leave the Fermi level within 0.5 eV of the gap.", "Doping only moves the Fermi level in the static crystal's bands, which is crude at 10²¹ per cm³. Phonon drag and polarons are left out, and whether the crystal can be so doped or so heated isn't calculated.", "The remaining notes are on the crystal's structure and ground state.", "Without spin–orbit coupling, a narrow gap in r²SCAN+rVV10 of a compound of Sb, Te, Hg or Tl can be too wide as well as too narrow.", "With spin–orbit coupling a gap in r²SCAN+rVV10 is usually too narrow, so it needn't be nearer the real one than the gap without."], "caution": "Some of these results are doubtful; see the notes after them.", "structure": {"cell": {"a": 8.28, "b": 4.543, "c": 11.625}, "sites": [["Ba", "4c", 0.1851, 0.25, 0.1484], ["Te", "4c", 0.1018, 0.25, 0.455], ["Te", "4c", 0.1359, 0.25, 0.8416]], "relaxed_in": "r²SCAN+rVV10", "starting_structure": "a calculated one from the Alexandria database"}, "values": {"net_doping_per_cm3": [1e+18, 1e+19, 1e+20, 1e+21], "seebeck_coefficient_microvolt_per_K": {"300 K": [-519, -322, -133, -27], "600 K": [-584, -394, -201, -52], "900 K": [-240, -409, -244, -74]}, "seebeck_coefficient_with_scattering_by_density_of_states_microvolt_per_K": {"300 K": [-480, -285, -104, -25], "600 K": [-549, -357, -163, -40], "900 K": [-337, -386, -208, -61]}, "seebeck_coefficient_by_axis_microvolt_per_K": {"a": {"300 K": [-511, -313, -123, 2], "600 K": [-560, -376, -180, -9], "900 K": [-29, -354, -213, -25]}, "b": {"300 K": [-522, -325, -135, -31], "600 K": [-591, -399, -205, -57], "900 K": [-356, -426, -249, -79]}, "c": {"300 K": [-478, -281, -96, null], "600 K": [-474, -364, -177, null], "900 K": [417, -156, -228, null]}}, "conductivity_over_relaxation_time_1e18_per_ohm_m_s": {"300 K": [0.065, 0.65, 5.9, 30], "600 K": [0.052, 0.51, 4.8, 29], "900 K": [0.15, 0.45, 4.0, 27]}, "conductivity_over_relaxation_time_by_axis_1e18_per_ohm_m_s": {"a": {"300 K": [0.035, 0.35, 3.0, 9.4], "600 K": [0.026, 0.25, 2.3, 8.8], "900 K": [0.086, 0.2, 1.7, 7.8]}, "b": {"300 K": [0.16, 1.5, 14, 79], "600 K": [0.13, 1.3, 12, 77], "900 K": [0.34, 1.1, 10, 73]}, "c": {"300 K": [0.0052, 0.05, 0.36, null], "600 K": [0.0033, 0.03, 0.26, null], "900 K": [0.033, 0.03, 0.21, null]}}, "undoped_seebeck_coefficient_microvolt_per_K": {"600 K": -175, "900 K": -141}, "undoped_seebeck_coefficient_with_scattering_by_density_of_states_microvolt_per_K": {"600 K": -351, "900 K": -276}, "undoped_seebeck_coefficient_by_axis_microvolt_per_K": {"a": {"600 K": 70, "900 K": 88}, "b": {"600 K": -367, "900 K": -285}, "c": {"600 K": 648, "900 K": 468}}, "undoped_conductivity_over_relaxation_time_1e18_per_ohm_m_s": {"600 K": 0.0076, "900 K": 0.14}, "undoped_conductivity_over_relaxation_time_by_axis_1e18_per_ohm_m_s": {"a": {"600 K": 0.0048, "900 K": 0.085}, "b": {"600 K": 0.016, "900 K": 0.3}, "c": {"600 K": 0.0022, "900 K": 0.039}}, "undoped_carriers_of_each_sign_per_cm3": {"600 K": 9.1e+16, "900 K": 2.1e+18}, "fermi_level_above_the_conduction_band_bottom_eV": {"300 K": [-0.09, -0.03, 0.05, 0.24], "600 K": [-0.24, -0.12, 0.01, 0.24], "900 K": [-0.34, -0.23, -0.05, 0.23]}, "conductivity_mass_in_electron_masses": {"300 K": [0.43, 0.44, 0.48, 0.94], "600 K": [0.54, 0.55, 0.59, 0.97], "900 K": [0.66, 0.67, 0.7, 1.0]}, "seebeck_mass_in_electron_masses": {"300 K": [1.2, 1.2, 1.1, 0.9], "600 K": [1.1, 1.1, 1.0, 0.87], "900 K": [1.0, 1.0, 1.0, 0.85]}, "highest_power_factor_over_relaxation_time_1e10_W_per_m_K2_s": {"300 K": 11, "600 K": 20, "900 K": 27}, "doping_at_that_power_factor_per_cm3": {"300 K": 6e+19, "600 K": 1e+20, "900 K": 2e+20}, "seebeck_coefficient_at_that_power_factor_microvolt_per_K": {"300 K": -172, "600 K": -174, "900 K": -176}, "gap_of_these_bands_eV": 0.76}, "ground_state": {"method": "r²SCAN+rVV10", "program": "dft", "energy_above_hull_meV_per_atom": 6, "magnetic_order": "none"}, "notes_on_the_results": {"notes": ["The bands are r²SCAN's, corrected by a fit to HSE06's own levels at 36 k-points. Near the edges the fit misses a point that is left out of it by about 4 meV, on average.", "The bands have a gap of 0.76 eV, against a gap of 0.59 eV in r²SCAN with spin–orbit coupling. HSE06 was made self-consistent on a thin k-mesh, which can widen a narrow gap by about 0.05 eV.", "Within 0.3 eV of their bottom, the conduction bands have minima at the zone-boundary point k = (0.5, 0, 0.5) (one valley, shared by 2 bands). Here k is in the reciprocal axes of the conventional cell. Valleys with a barrier of under 15 meV between them count as one. Where two bands cross, the interpolation can make the crossing look like a valley.", "The sums count the calculated bands' states within 1.2 eV of the band edges, with BoltzTraP2's limit on the Fermi function's argument (fd._FD_XMAX) set to 60. For the second set, our script finds the mean squared velocity at each energy in bins of 0.005 meV, on up to eight randomly shifted k-meshes.", "BoltzTraP2 interpolated the bands from 349 k-points that symmetry leaves distinct, and misses further points near the edges by about 3 meV. The crystal's lattice planes lie up to 11.6 Å apart, so each k-point near a band edge was put on a line of 12 across the zone, at right angles to those planes. As a check, the sums were repeated with lines of half as many, and with a Fourier series that is smoother from one line to the next, each time with other random shifts. That changes the given tables of Seebeck coefficients and conductivities by 5% or less, with a coefficient's size taken as at least 86 μV/K and at most 500. Any that it changes by over 5%, or doesn't give, is null, as is an axis's coefficient wherever its conductivity is. So is any mass or power factor that rests on one, or itself changes by over 10%, or whose best doping isn't settled. The values along an axis are null wherever it conducts under 2% as well as the best, since the fit's errors of a few meV can exceed the bands' own dispersion along it.", "The undoped crystal's own electrons and holes change the coefficient by 10 μV/K or more up to 10¹⁹ per cm³ at 900 K, and the second set's often at heavier doping and lower temperature too. Those values hang on the gap, and on giving electrons and holes the same relaxation time.", "The undoped values hang on the gap, and the coefficient above all on the assumption that electrons and holes have the same relaxation time. At 600 K they hold only for a perfect crystal, since a real one's defects can outnumber so few carriers. At 300 K so few carriers cross the gap that they aren't given.", "The values without an axis are for grains of all orientations side by side. It can conduct under 5% as well along c as it does at best, so the coefficient there is of little use, and a few carriers of the other sign can set it.", "The remaining notes are on the crystal's structure and ground state.", "The crystal lies 6 meV per atom above another structure of this formula, one from the Materials Project in space group I4/mcm."]}, "run_times": {"this_property": ["r²SCAN single point, 2 runs (12 atoms): 11 s (30 k-points) and 19 s (96 k-points) on 4 vCPUs (AMD EPYC).", "r²SCAN single point with band energies (12 atoms, 60 k-points, bands at 92 k-points): 23 s on 16 vCPUs (AMD EPYC).", "r²SCAN single point with band energies, 2 runs (12 atoms, 60 k-points): 19 s (bands at 10 k-points) and 31 s (bands at 25 k-points) on 4 vCPUs (AMD EPYC).", "r²SCAN+SOC single point with band energies, 6 runs (12 atoms, 40 k-points): from 20 s (bands at 6 k-points) to 57 s (bands at 73 k-points) on 16 vCPUs (Intel Xeon), summing to 4.4 min.", "Gaussian-process model of a hybrid's correction to the bands, 3 runs: 1 to 2 s each on 4 vCPUs (AMD EPYC), summing to 5 s.", "HSE06+SOC single point with band energies, 2 runs (12 atoms, 8 k-points, light settings): 3.5 min (bands at 12 k-points) and 3.6 min (bands at 18 k-points) on 32 vCPUs (Intel Xeon).", "r²SCAN+SOC single point with band energies, 2 runs (12 atoms, 40 k-points): 48 s (bands at 85 k-points) and 3.3 min (bands at 84 k-points) on 16 vCPUs (Intel Xeon).", "BoltzTraP2, band interpolation and Boltzmann transport, 3 runs (12 atoms, 11 bands): from 10 s to 10 s (both of those: 349 irreducible k-points) on 4 vCPUs (Intel Xeon), summing to 30 s.", "BoltzTraP2, band interpolation and search for valleys (12 atoms, 11 bands, 186 irreducible k-points): 3 s on 4 vCPUs (Intel Xeon).", "Together these used 6.3 vCPU-hours."]}}